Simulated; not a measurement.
{"formula": "CoNb3S6", "space_group": "P6_322", "property": "vacancy", "of": {"defect": "S vacancy", "charge": 0}, "method": {"name": "r²SCAN supercell, relaxed in a fixed cell", "program": "dft", "known_error": "In 25 pure metals the vacancy's energy was 0.3 eV from the measured one on average and up to 1.1 eV off; no alloy or metallic compound was checked, and of magnetic compounds only two oxides, whose O vacancies were 0.3 and 0.9 eV too high."}, "notes": ["It is in an antiferromagnetic supercell of 80 atoms that repeats every 11.6 Å.", "In the compound the chemical potential of S is at most its element's, and wherever it is lower, the vacancy costs less by as much.", "The remaining notes are on the crystal's structure and ground state.", "Without a U, r²SCAN can turn an insulating sulfide or selenide with moments into a metal, as r²SCAN did GaV₄S₈ in our tests, though most such metals had no gap in HSE06 either.", "r²SCAN can give a metal moments that are too large, or that the real one lacks, and can choose the wrong order."], "caution": "The crystal's structure or ground state is in some doubt; see the notes after the results.", "structure": {"cell": {"a": 5.802, "c": 11.982}, "sites": [["Co", "2c", "1/3", "2/3", 0.25], ["Nb", "2a", 0, 0, 0], ["Nb", "4f", "1/3", "2/3", 0.5019], ["S", "12i", 0.0015, 0.3336, 0.3701]], "relaxed_in": "r²SCAN", "starting_structure": "a calculated one from the Materials Project"}, "values": {"formation_energy_with_its_atom_put_in_its_element_eV": 3.46, "the_same_with_no_atom_moved_eV": 3.64, "element_as": "orthorhombic S₈ (space group Fddd)", "change_of_net_moment_muB": 1.0}, "ground_state": {"method": "r²SCAN", "program": "dft", "energy_above_hull_meV_per_atom": 0, "magnetic_order": "antiferromagnetic"}, "notes_on_the_results": {"notes": ["A magnetic order or a slight distortion makes its S atoms unlike, and this is the cheapest that was calculated.", "Relaxing moves the nearest atoms: 1 Co by 0.11 Å outwards; 3 Nb by 0.05 Å outwards on average.", "A learned potential (PET-OMat) gave DFT its first guesses, and found no other low minimum by pushing the atoms around this vacancy. Also relaxed: another S, 0.01 eV higher (its largest move is Co's 0.11 Å); a third S, 0.02 eV higher (its largest move is Co's 0.12 Å).", "The remaining notes are on the crystal's structure and ground state.", "In its magnetic order, a distortion shifts atoms by up to 0.01 Å, which is averaged out in the structure that is given."]}, "run_times": {"this_property": ["The learned potential PET-OMat, relaxations of a supercell with a vacancy (79 atoms, 3 defect positions): 53 s on 16 vCPUs (AMD EPYC).", "r²SCAN relaxation in a fixed cell, 4 runs (16 k-points, spin-polarised): from 2.5 min (80 atoms, 4 steps) to 5.0 min (79 atoms, 5 steps) on 16 vCPUs (AMD EPYC), summing to 13 min.", "r²SCAN single point, 5 runs (spin-polarised): from 36 s (40 atoms, 32 k-points) to 2.4 min (79 atoms, 16 k-points) on 16 vCPUs (AMD EPYC), summing to 9.0 min.", "r²SCAN single point, 3 runs (79 atoms, 5×5×5 k-mesh, spin-polarised): 6.2 to 8.4 min each on 32 vCPUs (AMD EPYC), summing to 22 min.", "Together these used 18 vCPU-hours.", "Its runs, timed or not, include those on the perfect crystal, but not any shared ones behind its element's energy."]}}